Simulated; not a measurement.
{"formula": "AgMg2AlTe4", "space_group": "I-42m", "property": "lattice thermal conductivity", "of": {"temperature_K": 300}, "method": {"name": "the phonons' Boltzmann equation with three-phonon, four-phonon and isotope scattering, and wave-like tunnelling between branches, on forces from r²SCAN+rVV10", "program": "The DFT code, phono3py 4.13 and FourPhonon 1.3, with our own scripts for the force constants", "known_error": "In our test of r²SCAN near 300 K on 44 crystals that are bonded in three dimensions, it lay typically 13% above single crystals' measured values and 50% above polycrystals', and one in ten was off by a factor of 2."}, "notes": ["The crystal is taken as perfectly ordered, and any mixing of its elements on one kind of site, as in a solid solution, would usually lower the conductivity, and greatly if their masses differ widely.", "The conductivity is a mean over directions, for the perfect lattice as it is at 0 K, whether or not that survives to this temperature.", "The force constants were fitted to the forces in 140 randomly displaced supercells, with Born charges found by perturbation theory with r²SCAN.", "The strongest bonds set the cubic forces' share, which says little of a loosely held atom.", "The carriers' medians are weighted by the heat that each mode carries, and that of the free path needn't be the product of the other two. These medians follow whichever modes still carry the heat, so more scattering can raise them.", "Branches are counted from the lowest at each wavevector.", "The phonons' mesh has 1,210 wavevectors, and a listed mode's share of the heat is that of all its equivalent wavevectors together. The modes nearest Γ also stand for the longer waves that the mesh misses, so their shares, and those of the lowest frequencies, depend on the mesh. The four-phonon rates are sampled at random, so the lifetime and share of a mode that is scattered mostly that way can be far off.", "Tunnelling between branches is in the conductivity, and is left out of the shares of the heat and of the medians.", "The grains' walls are taken to scatter every phonon. The values by axis within one grain have the bulk crystal's tunnelling.", "Wavevectors q are in the reciprocal axes of the conventional cell.", "The values leave out spin–orbit coupling.", "The remaining notes are on the crystal's structure and ground state.", "r²SCAN+rVV10 puts Cu's and Ag's filled d levels too high, so such a compound's gap is typically 0.6 to 1.1 eV too narrow, and can close.", "With spin–orbit coupling a gap in r²SCAN+rVV10 is usually too narrow, so it needn't be nearer the real one than the gap without."], "values": {"conductivity_W_per_m_K": 2.8, "conductivity_by_axis_W_per_m_K": {"a": 2.8, "b": 2.8, "c": 2.7}, "isotopically_pure_conductivity_W_per_m_K": 2.8, "conductivity_in_100_nm_grains_W_per_m_K": 1.5, "conductivity_by_axis_within_one_100_nm_grain_W_per_m_K": {"a": 1.5, "b": 1.5, "c": 1.4}, "frequency_below_which_heat_is_carried_in_100_nm_grains_cm-1": {"50%": 36, "90%": 89}, "percent_of_heat_by_the_lowest_three_branches_in_100_nm_grains": 53, "lattice_thermal_diffusivity_mm2_per_s": 2.3, "isochoric_heat_capacity_MJ_per_m3_K": 1.23, "heat_carriers": {"median_free_path_nm": 96, "median_speed_km_per_s": 1.7, "median_lifetime_ps": 48, "percent_of_heat_capacity_that_carries_half_the_heat": 0.55}, "frequency_below_which_heat_is_carried_cm-1": {"50%": 24, "90%": 71}, "percent_of_heat_by_frequency_cm-1": {"0 to 10": 16, "10 to 20": 27, "20 to 30": 23, "30 to 40": 8, "40 to 50": 6, "50 to 60": 5, "60 to 70": 5, "70 to 80": 3, "80 to 90": 2, "90 to 100": 2, "over 100": 3}, "percent_of_heat_by_branch": {"1": 32, "2": 28, "3": 14, "4": 3, "5": 5, "6": 2, "7 to 24": 16}, "modes_that_carry_the_most_heat": [{"branch": 1, "at": "q = (1/11, 0, 0)", "equivalent_wavevectors": 4, "frequency_cm-1": 9, "speed_km_per_s": 2.0, "lifetime_ps": 550, "percent_of_heat": 7.4}, {"branch": 2, "at": "q = (1/11, 0, 0)", "equivalent_wavevectors": 4, "frequency_cm-1": 10, "speed_km_per_s": 2.0, "lifetime_ps": 290, "percent_of_heat": 3.9}, {"branch": 3, "at": "q = (1/11, 0, 1/5)", "equivalent_wavevectors": 8, "frequency_cm-1": 26, "speed_km_per_s": 3.2, "lifetime_ps": 48, "percent_of_heat": 3.3}, {"branch": 1, "at": "q = (1/11, 0, 1/5)", "equivalent_wavevectors": 8, "frequency_cm-1": 10, "speed_km_per_s": 1.4, "lifetime_ps": 240, "percent_of_heat": 3.0}, {"branch": 3, "at": "q = (1/11, 0, 0)", "equivalent_wavevectors": 4, "frequency_cm-1": 16, "speed_km_per_s": 3.4, "lifetime_ps": 70, "percent_of_heat": 2.8}, {"branch": 2, "at": "q = (1/11, 0, 1/5)", "equivalent_wavevectors": 8, "frequency_cm-1": 16, "speed_km_per_s": 2.0, "lifetime_ps": 98, "percent_of_heat": 2.7}, {"branch": 1, "at": "q = (0, 0, 1/5)", "equivalent_wavevectors": 2, "frequency_cm-1": 11, "speed_km_per_s": 1.9, "lifetime_ps": 340, "percent_of_heat": 2.7}, {"branch": 2, "at": "q = (0, 0, 1/5)", "equivalent_wavevectors": 2, "frequency_cm-1": 11, "speed_km_per_s": 1.9, "lifetime_ps": 340, "percent_of_heat": 2.7}], "heat_capacity_weighted_anharmonic_linewidth_percent_of_frequency": 1.5, "cubic_forces_at_classical_thermal_displacements_percent_of_harmonic": 22, "four_phonon_percent_of_heat_carrying_phonons_scattering": 23, "tunnelling_percent_of_conductivity": 3}, "structure": {"cell": {"a": 6.402, "c": 12.414}, "sites": [["Ag", "2a", 0, 0, 0], ["Mg", "4d", 0, 0.5, 0.25], ["Al", "2b", 0, 0, 0.5], ["Te", "8i", 0.2378, 0.2378, 0.3794]], "relaxed_in": "r²SCAN+rVV10", "starting_structure": "a calculated one from the Alexandria database"}, "ground_state": {"method": "r²SCAN+rVV10", "program": "dft", "energy_above_hull_meV_per_atom": 6, "magnetic_order": "none"}, "notes_on_the_results": {"notes": ["The conductivity would be 35% higher without four-phonon scattering, and 1% lower in the relaxation-time approximation.", "Our own correction for the longest sound waves, which phono3py's mesh samples poorly, gives 15% of the conductivity.", "Tunnelling isn't calculated again for the mean values without four-phonon scattering, with one isotope of each element and in grains, but is held at 0.07 W/(m K).", "By the fitted force constants, the lowest optical mode at Γ is 38 cm⁻¹, moving the atoms mostly perpendicular to c, with 58% of its kinetic energy on Te and 34% on Ag; and the lowest mode of the waves that double the cell, at q = (1/2, 1/2, 0), is 31 cm⁻¹, moving the atoms mostly perpendicular to c, with 51% of its kinetic energy on Te and 45% on Ag. Under 40 cm⁻¹ the fit can be off by tens of cm⁻¹, and can hide a weak instability.", "A separate calculation of its harmonic spectrum, by frozen waves, found no imaginary mode at its own wavevectors."]}, "run_times": {"this_property": ["Drawing of randomly displaced supercells: 1 s on 4 vCPUs (AMD EPYC).", "r²SCAN+rVV10 single point, 128 runs: from 8 s (24 atoms, 12 k-points) to 24 s (40 atoms, 16 k-points) on 16 vCPUs (AMD EPYC), summing to 30 min.", "r²SCAN+rVV10 single point, 16 runs (24 atoms, 9 k-points): 18 to 38 s each on 4 vCPUs, summing to 7.2 min.", "r²SCAN DFPT permittivity and Born charges with their ground state (8 atoms, 75 k-points, 7×7×7 k-mesh for the density and further k-points of its own for the field's response): 48 s on 16 vCPUs (AMD EPYC).", "phono3py and FourPhonon, phonon Boltzmann transport with three-phonon scattering and randomly sampled four-phonon processes, after a fit of force constants to given forces (8 atoms, 1,210 three-phonon q-points): 2.5 min on 16 vCPUs (AMD EPYC).", "Together these used 9.3 vCPU-hours."]}}